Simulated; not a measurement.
{"material": "amorphous As₁₂Ge₈S₈₀", "nominal_atomic_percent": {"As": 12.0, "Ge": 8.0, "S": 80.0}, "how_its_cells_were_made": "A learned potential (a NEP) cooled 6 melts of about 100 atoms (starting temperature 1200 K) at 0.7 K/ps, under 0.3 GPa, and another, PET-MAD, annealed them. VASP, in r²SCAN+rVV10 without spin, then relaxed each glass's atoms and volume at 0 K. The melts were cooled under a load, which was chosen to bring six trial glasses near their measured densities. So fast a quench leaves more disorder than a real glass has, and the composition may really crystallise or unmix.", "cell": "Number 1 of 6. One cell's values scatter about the glass's.", "atoms_in_the_cell": {"As": 12, "Ge": 8, "S": 80}, "structure": {"method": "A learned potential's quench, last relaxed in r²SCAN+rVV10 by our DFT code.", "cubic_cell_side_angstrom": 13.858, "positions_angstrom": {"As": [[1.03, 13.34, 2.83], [2.29, 13.72, 11.73], [5.97, 11.74, 7.38], [7.09, 0.04, 5.0], [4.18, 0.26, 2.79], [2.49, 2.38, 8.44], [10.53, 13.69, 8.86], [13.49, 3.78, 11.84], [10.87, 3.16, 9.68], [11.89, 12.54, 5.71], [3.11, 4.89, 4.24], [6.91, 12.23, 10.54]], "Ge": [[12.48, 7.06, 12.12], [0.58, 8.08, 5.56], [3.59, 10.09, 5.73], [11.39, 9.23, 4.23], [12.9, 1.36, 0.5], [8.78, 7.46, 5.55], [7.92, 1.53, 11.26], [5.57, 6.66, 9.54]], "S": [[12.78, 13.31, 9.0], [0.44, 13.51, 0.58], [8.78, 3.47, 10.59], [13.6, 3.31, 1.35], [1.88, 11.57, 5.6], [9.79, 2.25, 0.54], [8.83, 13.8, 12.64], [6.96, 10.62, 5.63], [8.25, 8.16, 10.78], [13.57, 9.46, 7.12], [11.25, 0.75, 4.98], [13.47, 8.65, 3.63], [11.98, 8.5, 13.79], [4.02, 3.87, 1.37], [1.19, 7.7, 0.09], [0.39, 1.15, 6.26], [4.37, 10.17, 7.82], [3.49, 0.87, 13.42], [1.0, 3.74, 13.65], [6.66, 2.61, 6.95], [8.81, 3.29, 1.96], [5.51, 0.58, 13.26], [10.95, 11.41, 3.97], [4.92, 8.76, 1.1], [8.25, 8.42, 3.6], [10.52, 4.83, 4.32], [10.08, 8.28, 2.66], [9.9, 5.01, 2.38], [13.31, 10.98, 11.39], [0.01, 9.35, 0.17], [5.29, 4.69, 10.58], [7.58, 10.99, 8.76], [2.23, 1.35, 3.24], [11.73, 7.74, 10.12], [12.51, 11.32, 9.57], [2.65, 5.23, 2.11], [7.1, 6.09, 8.02], [0.87, 7.14, 11.97], [5.11, 7.03, 0.12], [6.34, 2.38, 12.6], [5.01, 3.83, 6.75], [11.72, 5.01, 12.61], [3.33, 5.04, 11.15], [12.57, 1.74, 12.17], [13.07, 1.71, 4.72], [2.55, 11.55, 12.43], [2.93, 12.17, 2.48], [4.84, 13.81, 4.96], [10.06, 12.38, 7.04], [2.78, 8.1, 5.16], [7.81, 13.84, 2.78], [8.8, 7.8, 12.73], [0.3, 2.52, 7.89], [10.73, 8.37, 6.19], [10.82, 5.05, 8.37], [10.54, 1.89, 7.84], [1.53, 10.65, 10.93], [3.3, 2.77, 6.33], [4.96, 3.43, 3.09], [7.12, 7.94, 6.98], [8.96, 12.09, 11.51], [6.09, 10.21, 13.82], [12.42, 6.16, 8.98], [1.15, 10.95, 7.41], [3.49, 7.31, 8.92], [7.23, 0.39, 9.49], [0.8, 5.07, 4.33], [7.5, 2.31, 5.1], [0.24, 5.93, 6.13], [7.92, 11.89, 2.28], [6.2, 8.46, 10.73], [3.91, 13.83, 10.15], [2.77, 0.1, 8.45], [5.36, 10.34, 4.35], [8.85, 5.22, 5.48], [6.08, 11.81, 1.11], [6.84, 6.13, 0.89], [2.5, 5.52, 9.34], [8.12, 5.88, 13.18], [10.97, 0.77, 1.43]]}}, "density": {"method": "The volume that VASP's r²SCAN+rVV10 gave after the learned potential's quench.", "known_error": "It was about 4% under the measured density in 32 chalcogenide glasses and films.", "g_per_cm3": 2.52}, "thermal_conductivity": {"method": "Calculated by the harmonic theory of Allen and Feldman, in r²SCAN+rVV10 without spin, by our plane-wave PAW DFT code. That relaxed the cell's atoms again at its volume, to 0.003 eV/Å, and found its force constants by perturbation theory, at 300 eV and Γ. They were interpolated to 4×4×4 wavevectors, with the long-ranged forces of the Born charges. A mode's diffusivity sums its couplings to the others by the heat flux, and we gave that sum's delta function a Gaussian's standard deviation of 0.6 meV, which is four spacings of the lower half of the modes. The modes have Bose–Einstein statistics, and the structure is frozen at every temperature. Anharmonicity, the long free paths of sound waves, any electrons' heat and a film's interfaces are left out.", "known_error": "It usually reads low, and it failed its check on changes. For about 35 chalcogenide glasses and films at room temperature, it gave a median of about 0.75 of the measured value, and 0.6 to 1.15 for eight in ten. Most bulk selenides read about 0.7, as did Ge₂Sb₂Te₅, the best-measured film, while one laboratory's films and two Te-rich glasses mostly read high. It followed the changes among bulk Ge–Ga–Se glasses, but among like tellurides it did worse than assuming none. Other temperatures are unchecked, and many such glasses soften or crystallise below 600 K.", "at_300_k_w_per_m_k": 0.167, "along_x_y_and_z_at_300_k_w_per_m_k": [0.163, 0.179, 0.158], "by_temperature_w_per_m_k": {"100 K": 0.144, "150 K": 0.156, "200 K": 0.162, "250 K": 0.165, "300 K": 0.167, "400 K": 0.169, "500 K": 0.17, "600 K": 0.17}}, "dielectric_response": {"method": "Perturbation theory in r²SCAN+rVV10 by our DFT code, on one shifted k-point, with the ions' part from the harmonic modes at Γ. One soft mode can dominate that part in a cell.", "known_error": "These weren't checked against measurements, and defect levels in a quenched cell's gap can inflate them. In 99 chalcogenide cells the electronic constant was a median 6% above that of a method in VASP, and the static one 9%.", "electronic_dielectric_constant": 5.15, "static_dielectric_constant": 6.39, "mean_born_charges_e": {"As": 1.71, "Ge": 2.45, "S": -0.5}}, "run_times": ["r²SCAN+rVV10 relaxation, perturbation theory with a field and Allen–Feldman sums in our DFT code (100 atoms): 507 s on 16 vCPUs (AMD EPYC)."]}